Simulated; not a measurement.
{"formula": "Mo2CuAl5", "space_group": "P4/mmm", "property": "optical response and colour of a metal", "method": {"name": "r²SCAN", "program": "dft", "known_error": "In our tests on 21 metals, its reflectance near 633 nm missed the measured one by 4 percentage points in the median, but by 19 to 28 in copper, TiN and AuAl₂, and in an earlier test by 38 in VN."}, "notes": ["The spectrum is that of independent particles, without local fields or spin–orbit coupling. The free electrons' damping isn't calculated, but taken as 0.1 eV. The transitions between bands are smeared by 0.1 eV, and their lifetimes, which would smooth peaks and dips, are left out.", "A reflectance is a flat surface's at normal incidence, and the colour is that of its mirror reflection in daylight. They and ε are means over polarisations. The film is free-standing and has that mean ε, and the sunlight is AM1.5G. The sphere is far smaller than the wavelength, and a value for a range is a mean over photon energy.", "The lowest plasmon is taken as the first energy at which ε₁ rises through zero with an ε₂ under 2, or under 5 if that zero is sharp. The strongest peak of energy loss can lie far higher. Over 8 eV ε₁ often grazes zero, so the plasmon can be many eV wide, and another zero could have counted. Its energy hasn't been tested against measurement."], "values": {"unscreened_plasma_energy_of_free_electrons_eV": 1.99, "least_unscreened_plasma_energy_over_polarisations_eV": 1.71, "polarisation_of_plasmon_and_onset": "along c", "lowest_plasmon_eV": 18.35, "interband_onset_eV": null, "reflectance_percent": {"450 nm": 51, "550 nm": 49, "633 nm": 50, "650 nm": 50}, "permittivity_at_633_nm": {"ε1": 21, "ε2": 18}, "interband_ε2": {"0.5 eV": 1.9, "0.75 eV": 4.6, "1 eV": 11, "1.25 eV": 14, "1.5 eV": 15, "2 eV": 19, "3 eV": 23, "5 eV": 15}, "colour_CIELAB": {"L*": 76, "a*": 0, "b*": -2, "C*": 2}, "sunlight_absorbed_by_an_opaque_piece_percent": 52, "daylight_through_a_10_nm_film_percent": 19, "width_of_hyperbolic_range_eV": 0.0, "absorption_of_a_small_sphere_in_water_um2_per_um3": {"400 to 700 nm": 6.9, "700 to 1350 nm": 2.1}, "mean_interband_ε2_from_800_to_2500_nm": 9.6}, "structure": {"cell": {"a": 3.757, "c": 8.216}, "sites": [["Mo", "1a", 0, 0, 0], ["Mo", "1d", 0.5, 0.5, 0.5], ["Cu", "1b", 0, 0, 0.5], ["Al", "1c", 0.5, 0.5, 0], ["Al", "4i", 0, 0.5, 0.2622]], "relaxed_in": "r²SCAN", "starting_structure": "a calculated one from the Materials Project"}, "ground_state": {"method": "r²SCAN", "program": "dft", "energy_above_hull_meV_per_atom": 50, "magnetic_order": "none"}, "notes_on_the_results": {"notes": ["The free electrons' plasma energy is 1.99 eV (1.7 across c and 2.5 along c). The plasmon is given for light polarised along c, where the crystal conducts best. That polarisation's ε₁ first rises through zero at 0.43 eV, but with an ε₂ of 8.1 that is too damped to count as a plasmon. The lowest zero that is sharp, or has little loss, is the plasmon at 18.35 eV.", "Up to 8 eV, the mean ε₂ of the transitions between bands has local peaks of 24 at 2.6 eV and 21 at 4.5 eV. For light polarised along c, the ε₂ of the transitions between bands is already over 1 at 0.3 eV, the lowest energy that is looked at, so no onset is given. A clear window, in which it stays under 1 just above the plasmon, is looked for only where the plasmon lies under 5 eV.", "At 633 nm, depending on the polarisation, it reflects 49% across c and 52% along c, a contrast of 3 points.", "The absorption of a small sphere of it in water has no strong, clear peak between 0.5 and 5 eV, but rises to 37 μm² per μm³ by 5 eV. The sphere's plasmon needs ε₁ near −3.5 and a small ε₂.", "From 3.61 eV to 4.03 eV, ε₁ is negative for one polarisation and positive for another, and that is the widest of several such stretches. But to count as hyperbolic it has to be larger in size than ε₂ in both, and no such range is 0.05 eV wide. Within that stretch it comes nearest at 3.76 eV, where ε is 5.4 + 18i across c and −2.6 + 19i along c.", "The remaining notes are on the crystal's structure and ground state.", "The crystal lies 50 meV per atom above another structure of this formula, one from our own calculations in space group P-4m2."]}, "run_times": {"this_property": ["r²SCAN single point with independent-particle optics (8 atoms, 512 k-points, 79 bands, k·p interpolation between the k-points): 50 s on 4 vCPUs (AMD EPYC)."]}}